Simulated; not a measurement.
{"formula": "Ta2NiPd9", "space_group": "P4/mmm", "property": "orbital make-up of the electronic states", "method": {"name": "r²SCAN, with Löwdin's projections of the states", "program": "our DFT code", "known_error": "In our tests on 61 crystals, our DFT code and VASP agreed within 0.05 eV on a centre and 1 point on a share nine times in ten, but another choice of orbitals often changes a share by 10 to 60% of itself, and typically moves a centre by 0.1 eV, or by 0.3 for an early metal's d and 0.7 for a metal's p."}, "notes": ["Our DFT code projects the states on free atoms' orbitals, made orthogonal by Löwdin's method, and our own script averages over energy, so counts and shares are approximate.", "A shell's centre is the mean energy of the middle 80% of its filled states, over all its element's atoms, and its marks are the means around their 10% and 90% points. Its count includes its share of the bonds, so a formally empty shell has one too.", "Energies are from the Fermi level, and states are counted down to −12 eV, or −17 for Ta 5d. A shell may have gaps between its marks, so its centre is a mean and needn't be a level. Weight in a distant band can pull a mark far out, and the centre too.", "Densities of states are of both spins, and are converged to about 5%, except beside narrow peaks and in dips. Those at the Fermi level are averaged over about 0.1 eV, so beside a steep edge they take in its tail.", "The rest of the states lies in shells that aren't named, such as most elements' outer s, or in no orbital, as between the atoms. Most metals' empty p shells aren't projected on, so their neighbours' counts and shares take in part of that weight.", "These states are calculated without spin–orbit coupling, which would split Ta 5d.", "The remaining notes are on the crystal's structure and ground state.", "r²SCAN can give a metal moments that are too large, or that the real one lacks, and can choose the wrong order."], "structure": {"cell": {"a": 3.91, "c": 11.692}, "sites": [["Ta", "2g", 0, 0, 0.3225], ["Ni", "1a", 0, 0, 0], ["Pd", "1c", 0.5, 0.5, 0], ["Pd", "2e", 0, 0.5, 0.5], ["Pd", "2h", 0.5, 0.5, 0.3353], ["Pd", "4i", 0, 0.5, 0.168]], "relaxed_in": "r²SCAN", "starting_structure": "a calculated one from the Alexandria database"}, "values": {"filled_shells": {"Ta 5d": {"electrons_per_atom": 3.6, "centre_eV": -3.81, "lower_mark_eV": -6.0, "upper_mark_eV": -1.0}, "Ni 3d": {"electrons_per_atom": 8.7, "centre_eV": -2.14, "lower_mark_eV": -4.0, "upper_mark_eV": -0.7}, "Pd 4d": {"electrons_per_atom": 9.2, "centre_eV": -3.61, "lower_mark_eV": -5.7, "upper_mark_eV": -1.5}}, "states_at_the_fermi_level_per_eV_per_atom": 0.32, "mean_states_per_eV_per_atom_in_ranges_from_the_fermi_level": {"−1.5 to 0 eV": 0.79, "−0.3 to 0 eV": 0.23, "0 to 0.3 eV": 0.26, "0 to 1.5 eV": 0.83}, "shares_at_the_fermi_level_percent": {"Ni 3d": 54, "Pd 4d": 19, "Ta 5d": 12, "the rest": 15}, "states_at_the_fermi_level_per_eV_per_atom_of_its_element": {"Ta 5d": 0.23, "Ni 3d": 2.03, "Pd 4d": 0.081}}, "ground_state": {"method": "r²SCAN", "program": "our DFT code", "energy_above_hull_meV_per_atom": 41, "magnetic_order": "antiferromagnetic"}, "notes_on_the_results": {"notes": ["Within 1.5 eV of the Fermi level the density of states, per eV and atom and averaged over about 0.1 eV, is highest (1.48) at −1.20 eV. Within 1.5 eV of the Fermi level it is lowest (0.21) at −0.25 eV."]}, "run_times": {"this_property": ["Our DFT code, r²SCAN single point with density of states (24 atoms, 135 k-points, 918-point k-mesh for the density of states, spin-polarised): 3.5 min on 16 vCPUs (Intel Xeon)."]}}